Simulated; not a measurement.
{"film": "Ir", "face": "Ir(111)", "precursor": "Ir(C2H4)2(acac)", "co_reactants": ["O2"], "abbreviations": {"Hacac": "acetylacetone (enol), C5H8O2", "acac": "acetylacetonate, C5H7O2"}, "about": "A calculated cycle of thermal atomic layer deposition (ALD), in growth on one face of the film itself, so it says nothing of nucleation on another material. Its values are calculated, and use a measurement only where they say so. The precursor and the process may never have been tried, and volatility wasn't calculated. * marks an adsorbed species, (g) a gas and (s) a solid. Formulas show which atoms are joined, and no multiple bonds.", "caveat": "In rev-vdW-DF2's tests of this slab with Cl, CO and an adatom, a finer k-mesh than the energies' moved an energy of adsorption by up to 0.02 eV (1.0%), a wider cell (where the site was the same) by 0.05 eV (2.3%), and more held layers by 0.06 eV (2.9%), where the percentages are of those energies' mean size.", "series": ["Thermal ALD on Ir(111) with O2, in which the metal's precursor changes", "Thermal ALD on Ir(111) from Ir(C2H4)2(acac), in which the co-reactant changes", "Thermal ALD from Ir(C2H4)2(acac) and O2, in which the film or its face changes"], "conditions": "Ir(C2H4)2(acac) at 10 Pa for 2 s, then O2 at 100 Pa for 10 s, each followed by 5 s in vacuum.", "method": {"slab": "The slab was cut from the crystal at rev-vdW-DF2's lattice (a = 3.859 Å), and is 11.1 Å thick, with its lowest 67% of atoms held.", "dft": "Plane-wave PAW DFT in our DFT code. Each adsorbed fragment and each step was calculated alone on a slab about 11 to 14 Å wide. Learned potentials proposed poses and paths, and rev-vdW-DF2 gave the structures and the adsorbates' harmonic vibrations. r²SCAN+rVV10, optB88-vdW and RPBE are single points on those. optB88-vdW is close kin to rev-vdW-DF2, so their agreement shows little. RPBE has no dispersion, and can leave a molecule unbound on those structures, which acts as a false barrier to its landing, so its kinetics means little for bulky precursors.", "network": "The steps were listed by rule: the loss of each ligand, the scissions of small fragments, chosen transfers of H and of ligands, and the ways to volatile products. A step outside that list may be faster. A metal complex or silane that any of our cycles doses is taken only in the pose in which it lands, even where a step makes it on the face. Some have a form that is lower by 0.2 to about 2 eV, so such a step can be far too slow. A larger ligand breaks down only by the one or two routes that a rough search with the learned potential PET-MAD found easiest, and takes H in one order. That choice matters: for one Ru precursor, adding other cycles' carbon fragments cut the growth 7 to 600 times, and the precursor's own deposition thousands of times.", "rates": "Harmonic transition-state theory, on the adsorbates' own modes less a saddle's lowest, with those under 50 cm⁻¹ raised to that, and ideal gases with their full entropy. There's no tunnelling, and equivalent paths count once. Diffusion and a molecule's landing in its adsorbed state are assumed to have no barrier. An atom joins or leaves a solid, with no barrier, as a bare adatom. On a flat face a lone one usually lies well above the solid, so the last ligand may leave more easily at a real step or island. A metal atom can also do so with one of the face's O, as at a kink, and in a further run with one halogen. Either can give etching, which may or may not be real. Where DFT's layers of a compound film's own elements, or of Al or Zn, gather into islands, atoms also pass straight between those and the solids, which can speed etching as well as growth, though a step's values are a lone adatom's. Other atoms first have to leave theirs.", "simulation": "Our own mean-field rate equations, with 15 sites a nm² and nothing fitted to measurements, ran from the clean face for up to 100 cycles. Residues can go on building up for thousands, so even a growth that isn't marked as still changing may later fall, or stop. By-products never return, one with a metal, Si or B but no C or H leaves no faster than its vapour pressure in that functional allows (where it isn't also a reactant, and the calculated solids and 100 Pa of O2 can make it up; RPBE's is often many powers of ten above the others', and can give false etching), and the face keeps its structure. In a cycle, residues stay on top and block the face, and a solid that their chemical potentials favour is only noted. The precursor was also run by itself, on the steps that all its cycles on this face share, and once more with its metal's carbides, nitrides, oxides and phosphides free to grow and one atomic layer of the film within reach. Any carbon of its own can also become graphite, with no barrier, in a third such run, and in no other. In those three its own O, and its N except on a nitride, are crowded as its other fragments are. No other solid has a surface of its own, so the model can miss the growth of an oxide that ends a real window. The cycles ended sooner only where they repeated exactly, or were very slow to integrate. Any others are marked as still changing if their deposit varied by over 5% plus 0.005 atoms a nm² in the last 30, unless they swing. A swing's mean can depend on the time steps. Bare foreign adatoms that are under 1e-20 a site name no solid, unless the face also holds islands of them, or bare carbon chains.", "crowding": "A fragment's binding weakens as in DFT's layers of it, or of one with the same two or more atoms other than H, and steeply beyond the densest, which a small cell can make too sharp for a large ligand. Any other, and NH3, is raised by the layer's spreading pressure times its van der Waals footprint, and if it's volatile by at most its binding. Any attraction in DFT's layers is left out, unless single atoms gather into islands. A gas with a calculated vapour pressure counts as volatile above 1e-4 Pa, a sharp switch that can itself start or stop the growth. Only this cycle's own layers lend their curves, so another cycle on this face may crowd the same fragment differently. A molecule that may lie on top of the layer takes almost no room, so one that evaporates slowly can pile up past a layer. A metal complex's saddle is raised as its reactants are, and any other by the mean of its two sides. There are no hydrogen bonds between unlike species, so NH3 and H2O are hindered too much. In 5678 of our rev-vdW-DF2 calculations of a fragment or a saddle in a layer of another, made after this rule was chosen, the mean rise was 0.52 eV, and 0.80 eV by this rule, whose mean error was 0.50 eV (77% of the rises' mean size). 40% of those layers were of O, CO, Cl or F, and 75% on pure metals. A full layer can jam, since a step's products need their whole size in it, which can give a false lack of growth. Growth can be very sensitive to those sizes: making one residue 7% smaller cut one cycle's a hundredfold, and giving fragments that differ only in H their own sizes, in place of one, moved some onsets by over 200 K, in several functionals alike. The model also assumes that H crowds only H, that bare metal atoms crowd only each other, that a co-reactant's own O, N, halogen, Si, B, Al or Zn species crowd only each other (but for O beside a halide or oxide precursor), and that all the rest crowd each other. In DFT's layers those groups do crowd each other. The assumption stands in for a real layer's defects and for reactions on top of it, so the groups' amounts can add up to more than a real face holds. One further run has a single group. Where a layer was calculated in two cells, and its lone fragment binds more strongly in the wider one than in the narrower, that gain is left out, as is any smaller repulsion."}, "checks_against_measurements": ["This model missed our pass mark against published processes (70% of each outcome right, and temperatures within 50 K, better than guessing their median and 75% in order). So did an earlier version, whose cases guided its changes. It ran at its own doses, on flat faces, and is fitted to no case, but wasn't built blind to any. Growth counted, self-limited or not, at any temperature that the paper tried, unless one foreign solid stayed favoured. The figures are rev-vdW-DF2's. Its new cases are too few for a pass. Of 6 processes that grew the metal, it grew it in 3, but all of those are just old cases with one more dose. In 6 that grew an oxide or a nitride, it grew no metal, but nothing else either. For 7 precursors, its temperatures of decomposition were a mean 219 K from the published ones (42% of the absolute temperature; +162 K with its sign), or 120 K (23%; +40 K) if their carbon can become graphite, against 85 K for guessing their median. Many of the published ones are only upper bounds, and one is disputed. On the old cases, which are no test of the changes, it grew the metal in 19 of the 24 that did (RPBE in 4, and rev-vdW-DF2 in 2 if every adsorbate crowds every other), and wrongly in 3 of the 11 that didn't. It was off by 78 K (16%; +58 K) in 18 lowest reported temperatures of growth, against 47 K for guessing, and by 267 K (50%; +255 K) in 8 of decomposition, or 126 K (24%; +37 K) with graphite, against 86 K. Temperatures outside 50 to 650 °C count as those ends, and without graphite 9 of the 15 precursors didn't decompose below 650 °C. Most of the processes that grew the metal burn the ligands of Ru, Rh or Ir, and none confirms the model's growth from a chloride, or of a silicide or an aluminide.", "Against the tabulated enthalpies of 26 whole reactions of 12 precursors (halides, carbonyls and RuO₄), for each molecule of precursor, the mean absolute error was 1.57 eV (47% of the mean size) in rev-vdW-DF2, 1.59 (47%) in r²SCAN+rVV10, 1.94 (57%) in optB88-vdW and 1.76 (52%) in RPBE. Every one was too far uphill in every method, so the methods' spread doesn't show this error. VASP repeated three of them in all but RPBE, and was a further 0.05 to 0.36 eV uphill (2% to 13% of the error). In rev-vdW-DF2, 93 differences between them of over 0.3 eV (5.1 on average) were 15% off, and 95% had the right sign. So rev-vdW-DF2 missed our pass mark (0.5 eV and 15%). For 3 that burn two precursors' ligands, the mean absolute error was 5.53 eV (8.9% of the mean size) in rev-vdW-DF2, 4.46 (7.1%) in r²SCAN+rVV10, 5.67 (9.1%) in optB88-vdW and 4.88 (7.8%) in RPBE. So rev-vdW-DF2 missed our pass mark (the same).", "Against 15 barriers of small molecules on Ru, Rh, Ir and NiAl, derived from measurements (three are those of functionals that match molecular beams, one of them RPBE), the mean absolute error was 0.41 eV (46% of the mean size) in rev-vdW-DF2, 0.50 (55%) in r²SCAN+rVV10, 0.35 (39%) in optB88-vdW and 0.16 (18%) in RPBE. On average rev-vdW-DF2 put the 7 from the gas 0.56 eV (77%) too low, the 5 splittings on the surface 0.29 eV (31%) too low and the 3 recombinations 0.28 eV (22%) too high. In rev-vdW-DF2, 29 differences between them of over 0.2 eV (0.87 on average) were 58% off, and 86% had the right sign. So rev-vdW-DF2 missed our pass mark (0.2 eV and 25%, with differences under 50% off and 85% right in sign). RPBE met it. Trends between faces are barely tested. No measured case had a halogen, a precursor or a large ligand, or was on Mo or a silicide.", "Against 9 binding energies of H, O and small molecules on Ru, Rh and Ir, derived from measurements, the mean absolute error was 0.33 eV (29% of the mean size) in rev-vdW-DF2, 0.49 (43%) in r²SCAN+rVV10, 0.33 (29%) in optB88-vdW and 0.29 (25%) in RPBE. In rev-vdW-DF2, all of them were too strong. RPBE's error is mostly that of NH₃ and two alkanes, which it binds too weakly or not at all. In rev-vdW-DF2, 7 differences between them of over 0.2 eV (0.61 on average) were 25% off, and 100% had the right sign. So rev-vdW-DF2 missed our pass mark (0.2 eV and 25%, with differences under 50% off and 85% right in sign). Trends between faces are barely tested. No measured case had a halogen, a precursor or a large ligand, or was on Mo or a compound."], "this_network": {"fragments": 61, "steps": {"with a saddle": 115, "with no saddle on their lowest proposed path": 2, "with an estimated top": 3, "left out for want of a value": 2}, "layers": 12, "left_out": ["Ir(C2H4)2(acac)* + O* → Ir(C2H4)2* + CH3C(O)2CHC(CH3)O*", "CH3CH* + O* → CH3C* + OH*"]}, "how_steps_are_given": "Each functional's list is the reaction energy and the barrier (electronic, in eV), and log10 of the rate constant per second at 200, 300 and 400 °C. All are for the bare face, and count from reactants that lie apart, so crowding changes them. A rate is the constant times each reactant's coverage, and a landing's is for one site at its dose's pressure. The bonds and the prefactor are rev-vdW-DF2's, and the prefactor goes with the electronic barrier at 300 °C. The lists of fastest steps rank only scissions, chosen transfers and desorption, and not additions or most other reverse steps, which may be faster.", "cycle": {"simulation": "rev-vdW-DF2's at 275 °C", "outcome": "self-limited growth", "its last cycle's balance for each Ir atom, to two figures, without traces but with side reactions, which an endless supply of gas can make huge": "Ir(C2H4)2(acac)(g) + 7 O2(g) → Ir(s) + 0.074 Hacac(g) + 1.1 C2H4(g) + 6 CO2(g) + 0.59 CO(g) + 1.8 H2(g) + 3.3 H2O(g)", "route": "One closed route along that cycle's net flows, for one unit of Ir. Others run beside it, so its net reaction needn't be the balance.", "net": {"reaction": "Ir(C2H4)2(acac)(g) + 47/4 O2(g) → Ir(s) + 9 CO2(g) + 15/2 H2O(g)", "electronic energy, and free energy at 200, 300 and 400 °C with each gas at 1 bar, in eV": {"rev-vdW-DF2": [-49.66, -51.67, -52.14, -52.61], "r²SCAN+rVV10": [-49.08, -51.09, -51.56, -52.03], "optB88-vdW": [-49.44, -51.46, -51.92, -52.39], "RPBE": [-48.98, -51.0, -51.46, -51.93]}, "agreement": "The functionals agree on the sign at 300 °C, where they differ by up to 0.68 eV, or 1% of its mean size.", "by_other_methods": {"about": "Enthalpy at 298 K, partly from measurement. The gases and the solid's free atoms are in each method, in Gaussians, with rev-vdW-DF2's vibrations. The atoms condense by their elements' measured enthalpies of sublimation (CRC Handbook, 2000), and a compound forms from its elements in rev-vdW-DF2. It has no spin–orbit coupling, whose lowering of a heavy atom would put deposition further downhill. No rate or simulation uses it. Against the tabulated enthalpies of 12 reductions of gaseous halides and oxides by H₂, the mean absolute error was 0.46 eV (20% of the mean size) in ωB97M-V, 0.55 (23%) in ωB97M(2) and 0.35 (15%) in CCSD(T). So ωB97M-V missed our pass mark (0.5 eV and 15%). On the 26 reactions by which the slabs' methods were checked, the mean absolute error was 0.72 eV (21% of the mean size) in ωB97M-V, 0.85 (25%) in ωB97M(2) and 0.32 (9.4%) in CCSD(T). On the 3 that burn ligands, the mean absolute error was 1.68 eV (2.7% of the mean size) in ωB97M-V, 1.68 (2.7%) in ωB97M(2) and 0.32 (2.1%) in CCSD(T) (on the 1 that gave a value). No scored case had Rh or Ir.", "enthalpy_at_25_°C_eV": {"CCSD(T)": -52.65, "ωB97M-V": -51.82, "ωB97M(2)": -51.44}}}, "doses": [{"dose": "Ir(C2H4)2(acac)", "sum": "Ir(C2H4)2(acac)(g) + 6 O* → Ir(s) + 2 CO2(g) + 4 H2O(g) + 7 CH*", "steps": [{"step": "Ir(C2H4)2(acac)(g) → Ir(C2H4)2(acac)*", "rev-vdW-DF2": [-2.49, 0.0, 3.6, 3.6, 3.6], "r²SCAN+rVV10": [-3.06, 0.0, 3.6, 3.6, 3.6], "optB88-vdW": [-2.48, 0.0, 3.6, 3.6, 3.6], "RPBE": [0.33, 0.33, -7.3, -6.5, -6.0]}, {"step": "Ir(C2H4)2(acac)* → Ir(C2H4)2* + acac*", "note": "Its top is the highest of several saddles.", "rev-vdW-DF2": [-0.51, 0.44, 8.9, 9.6, 10.2], "r²SCAN+rVV10": [-0.61, 0.47, 8.6, 9.4, 10.0], "optB88-vdW": [-0.42, 0.46, 8.7, 9.5, 10.1], "RPBE": [-0.75, 0.32, 10.2, 10.7, 11.1], "bonds_at_the_saddle": "Ir–O 2.61 Å", "log10_prefactor": 13.5}, {"step": "acac* → CH3C(CH)O* + CH3CO*", "rev-vdW-DF2": [-0.71, 0.39, 9.1, 9.8, 10.3], "r²SCAN+rVV10": [-0.8, 0.41, 9.0, 9.7, 10.2], "optB88-vdW": [-0.7, 0.37, 9.3, 10.0, 10.4], "RPBE": [-0.94, 0.36, 9.5, 10.1, 10.6], "bonds_at_the_saddle": "C–C 2.10 Å", "log10_prefactor": 13.2}, {"step": "Ir(C2H4)2* → Ir(C2H4)* + C2H4*", "rev-vdW-DF2": [-0.24, 0.26, 10.0, 10.4, 10.7], "r²SCAN+rVV10": [-0.21, 0.28, 9.7, 10.2, 10.5], "optB88-vdW": [-0.24, 0.27, 9.8, 10.3, 10.6], "RPBE": [-0.31, 0.32, 9.4, 9.9, 10.2], "bonds_at_the_saddle": "Ir–C 2.86 Å", "log10_prefactor": 12.7}, {"step": "CH3C(CH)O* → CH3CO* + CH*", "rev-vdW-DF2": [-0.5, 0.61, 6.7, 7.7, 8.4], "r²SCAN+rVV10": [-0.59, 0.6, 6.7, 7.8, 8.5], "optB88-vdW": [-0.45, 0.69, 5.8, 7.0, 7.8], "RPBE": [-0.42, 0.76, 5.1, 6.4, 7.3], "bonds_at_the_saddle": "C–C 1.77 Å", "log10_prefactor": 13.1}, {"step": "Ir(C2H4)* → Ir* + C2H4*", "rev-vdW-DF2": [0.68, 1.09, 0.6, 2.5, 3.9], "r²SCAN+rVV10": [0.74, 1.11, 0.4, 2.4, 3.8], "optB88-vdW": [0.67, 1.12, 0.3, 2.3, 3.7], "RPBE": [1.04, 1.48, -3.6, -0.9, 1.0], "bonds_at_the_saddle": "Ir–C 2.36 Å", "log10_prefactor": 12.1}, {"step": "C2H4* → CH2CH* + H*", "times": "2", "rev-vdW-DF2": [-0.17, 0.28, 10.9, 11.2, 11.4], "r²SCAN+rVV10": [-0.25, 0.2, 11.7, 11.8, 12.0], "optB88-vdW": [-0.08, 0.4, 9.6, 10.1, 10.5], "RPBE": [-0.06, 0.39, 9.7, 10.2, 10.6], "bonds_at_the_saddle": "C–H 1.48 Å", "log10_prefactor": 13.6}, {"step": "CH2CH* → C2H2* + H*", "times": "2", "rev-vdW-DF2": [-0.35, 0.32, 10.6, 11.1, 11.4], "r²SCAN+rVV10": [-0.48, 0.21, 11.8, 12.0, 12.2], "optB88-vdW": [-0.29, 0.42, 9.5, 10.2, 10.6], "RPBE": [-0.29, 0.38, 10.0, 10.5, 10.9], "bonds_at_the_saddle": "C–H 1.37 Å", "log10_prefactor": 13.8}, {"step": "C2H2* → 2 CH*", "times": "2", "rev-vdW-DF2": [-0.63, 0.63, 6.7, 7.7, 8.5], "r²SCAN+rVV10": [-0.71, 0.61, 6.9, 7.9, 8.7], "optB88-vdW": [-0.56, 0.67, 6.2, 7.4, 8.2], "RPBE": [-0.58, 0.66, 6.4, 7.5, 8.3], "bonds_at_the_saddle": "C–C 2.33 Å", "log10_prefactor": 13.3}, {"step": "Ir* → Ir(s)", "reaction_energy_eV": {"rev-vdW-DF2": -1.83, "r²SCAN+rVV10": -1.93, "optB88-vdW": -1.73, "RPBE": -1.72}}, {"step": "CH3CO* + O* → CH3C(O)O*", "times": "2", "rev-vdW-DF2": [-0.36, 1.0, 1.7, 3.5, 4.8], "r²SCAN+rVV10": [-0.37, 1.04, 1.3, 3.2, 4.6], "optB88-vdW": [-0.38, 1.03, 1.4, 3.3, 4.6], "RPBE": [-0.57, 1.1, 0.6, 2.7, 4.1], "bonds_at_the_saddle": "C–O 1.69 Å", "log10_prefactor": 12.4}, {"step": "CH3C(O)O* → CH2C(O)O* + H*", "times": "2", "rev-vdW-DF2": [0.4, 1.3, -0.1, 2.1, 3.6], "r²SCAN+rVV10": [0.25, 1.21, 0.9, 2.9, 4.3], "optB88-vdW": [0.49, 1.42, -1.4, 1.0, 2.7], "RPBE": [0.81, 1.68, -4.1, -1.3, 0.8], "bonds_at_the_saddle": "C–H 1.44 Å", "log10_prefactor": 13.5}, {"step": "CH2C(O)O* → CHC(O)O* + H*", "times": "2", "rev-vdW-DF2": [0.13, 0.65, 7.8, 8.9, 9.6], "r²SCAN+rVV10": [0.24, 0.77, 6.6, 7.9, 8.8], "optB88-vdW": [0.16, 0.71, 7.3, 8.4, 9.2], "RPBE": [-0.07, 0.45, 10.0, 10.6, 11.1], "bonds_at_the_saddle": "C–H 1.48 Å", "log10_prefactor": 14.6}, {"step": "CHC(O)O* → CO2* + CH*", "times": "2", "rev-vdW-DF2": [-0.68, 0.59, 7.8, 8.8, 9.5], "r²SCAN+rVV10": [-0.68, 0.59, 7.8, 8.8, 9.6], "optB88-vdW": [-0.7, 0.65, 7.2, 8.3, 9.1], "RPBE": [-1.05, 0.65, 7.1, 8.3, 9.1], "bonds_at_the_saddle": "C–C 1.86 Å", "log10_prefactor": 14.0}, {"step": "CO2* → CO2(g)", "times": "2", "rev-vdW-DF2": [0.17, 0.17, 12.3, 12.5, 12.6], "r²SCAN+rVV10": [0.26, 0.26, 11.4, 11.7, 11.9], "optB88-vdW": [0.22, 0.22, 11.8, 12.0, 12.2], "RPBE": [-0.1, 0.0, 13.0, 13.1, 13.1], "log10_prefactor": 14.0}, {"step": "H* + O* → OH*", "times": "8", "rev-vdW-DF2": [0.26, 1.18, 1.0, 3.1, 4.6], "r²SCAN+rVV10": [0.29, 1.33, -0.6, 1.8, 3.5], "optB88-vdW": [0.25, 1.21, 0.7, 2.9, 4.4], "RPBE": [0.2, 1.17, 1.1, 3.2, 4.7], "bonds_at_the_saddle": "O–H 1.43 Å", "log10_prefactor": 13.5}, {"step": "2 OH* → H2O* + O*", "times": "4", "rev-vdW-DF2": [-0.49, 0.0, 13.0, 13.1, 13.1], "r²SCAN+rVV10": [-0.47, 0.0, 13.0, 13.1, 13.1], "optB88-vdW": [-0.48, 0.0, 13.0, 13.1, 13.1], "RPBE": [-0.58, 0.0, 13.0, 13.1, 13.1], "bonds_at_the_saddle": "O–H 1.23 Å, H–O 1.20 Å", "log10_prefactor": 13.1}, {"step": "H2O* → H2O(g)", "times": "4", "rev-vdW-DF2": [0.53, 0.53, 10.0, 10.8, 11.3], "r²SCAN+rVV10": [0.7, 0.7, 8.2, 9.3, 10.1], "optB88-vdW": [0.52, 0.52, 10.1, 10.9, 11.4], "RPBE": [0.08, 0.08, 13.0, 13.1, 13.1], "log10_prefactor": 15.5}]}, {"dose": "O2", "sum": "47/4 O2(g) + 7 CH* → 7 CO2(g) + 7/2 H2O(g) + 6 O*", "steps": [{"step": "O2(g) → O2*", "times": "47/4", "rev-vdW-DF2": [-1.59, 0.0, 5.2, 5.1, 5.1], "r²SCAN+rVV10": [-1.55, 0.0, 5.2, 5.1, 5.1], "optB88-vdW": [-1.61, 0.0, 5.2, 5.1, 5.1], "RPBE": [-0.87, 0.0, 5.2, 5.1, 5.1]}, {"step": "O2* → 2 O*", "times": "47/4", "rev-vdW-DF2": [-2.37, 0.13, 11.9, 12.1, 12.3], "r²SCAN+rVV10": [-2.57, 0.22, 10.9, 11.3, 11.6], "optB88-vdW": [-2.37, 0.1, 12.2, 12.4, 12.5], "RPBE": [-2.16, 0.13, 11.8, 12.1, 12.2], "bonds_at_the_saddle": "O–O 1.68 Å", "log10_prefactor": 13.2}, {"step": "CH* + O* → HCO*", "times": "7", "rev-vdW-DF2": [0.29, 1.7, -4.9, -1.7, 0.5], "r²SCAN+rVV10": [0.35, 1.84, -6.3, -2.9, -0.5], "optB88-vdW": [0.21, 1.69, -4.7, -1.6, 0.6], "RPBE": [0.12, 1.67, -4.5, -1.4, 0.8], "bonds_at_the_saddle": "C–O 1.88 Å", "log10_prefactor": 13.2}, {"step": "HCO* → CO* + H*", "times": "7", "rev-vdW-DF2": [-1.07, 0.51, 8.8, 9.6, 10.2], "r²SCAN+rVV10": [-1.16, 0.61, 7.7, 8.8, 9.5], "optB88-vdW": [-1.07, 0.5, 8.9, 9.7, 10.3], "RPBE": [-1.24, 0.36, 10.4, 10.9, 11.3], "bonds_at_the_saddle": "C–H 1.18 Å", "log10_prefactor": 14.1}, {"step": "CO* + O* → CO2*", "times": "7", "rev-vdW-DF2": [0.8, 1.28, -0.9, 1.5, 3.2], "r²SCAN+rVV10": [0.99, 1.42, -2.3, 0.4, 2.2], "optB88-vdW": [0.75, 1.3, -1.0, 1.4, 3.0], "RPBE": [0.36, 1.35, -1.5, 1.0, 2.7], "bonds_at_the_saddle": "O–C 1.76 Å", "log10_prefactor": 12.8}, {"step": "CO2* → CO2(g)", "times": "7", "values": "as above"}, {"step": "H* + O* → OH*", "times": "7", "values": "as above"}, {"step": "2 OH* → H2O* + O*", "times": "7/2", "values": "as above"}, {"step": "H2O* → H2O(g)", "times": "7/2", "values": "as above"}]}]}, "competing_reactions": {"fastest_steps_of_each_reactant_and_ligand": {"Ir(C2H4)2(acac)*": [{"step": "Ir(C2H4)2(acac)* + H* → Ir(C2H4)2* + Hacac*", "note": "Its top isn't a converged saddle, but is held where a learned potential's was.", "rev-vdW-DF2": [-0.41, 0.37, 10.7, 11.3, 11.7], "r²SCAN+rVV10": [-0.48, 0.55, 8.8, 9.7, 10.4], "optB88-vdW": [-0.3, 0.38, 10.6, 11.2, 11.6], "RPBE": [-0.61, 0.12, 13.0, 13.1, 13.1], "log10_prefactor": 14.6}, {"step": "Ir(C2H4)2(acac)* → Ir(CH3C(O)CC(CH3)O)(C2H4)2* + H*", "rev-vdW-DF2": [-0.61, 0.67, 8.8, 9.7, 10.4], "r²SCAN+rVV10": [-0.7, 0.67, 8.8, 9.7, 10.4], "optB88-vdW": [-0.52, 0.78, 7.6, 8.8, 9.6], "RPBE": [-0.67, 0.61, 9.4, 10.3, 10.9], "bonds_at_the_saddle": "C–H 1.59 Å", "log10_prefactor": 15.6}, {"step": "Ir(C2H4)2(acac)* → Ir(C2H4)2* + acac*", "values": "as above"}, {"step": "Ir(C2H4)2(acac)* → Ir(C2H4)2(acac)(g)", "rev-vdW-DF2": [2.49, 2.49, -6.1, -1.5, 1.6], "r²SCAN+rVV10": [3.06, 3.06, -12.2, -6.6, -2.6], "optB88-vdW": [2.48, 2.48, -6.0, -1.5, 1.7], "RPBE": [-0.33, 0.0, 13.0, 13.1, 13.1], "log10_prefactor": 20.3}], "O2*": [{"step": "O2* → 2 O*", "values": "as above"}, {"step": "O2* → O2(g)", "rev-vdW-DF2": [1.59, 1.59, 0.3, 3.2, 5.1], "r²SCAN+rVV10": [1.55, 1.55, 0.8, 3.6, 5.5], "optB88-vdW": [1.61, 1.61, 0.2, 3.0, 5.0], "RPBE": [0.87, 0.87, 8.0, 9.5, 10.5], "log10_prefactor": 17.2}], "C2H4*": [{"step": "C2H4* → CH2CH* + H*", "values": "as above"}, {"step": "C2H4* → C2H4(g)", "rev-vdW-DF2": [1.39, 1.39, 2.7, 5.1, 6.8], "r²SCAN+rVV10": [1.6, 1.6, 0.4, 3.2, 5.2], "optB88-vdW": [1.35, 1.35, 3.1, 5.5, 7.1], "RPBE": [0.61, 0.61, 11.0, 12.0, 12.7], "log10_prefactor": 17.3}, {"step": "C2H4* + O* → CH2CH* + OH*", "rev-vdW-DF2": [0.09, 1.26, 0.9, 3.0, 4.5], "r²SCAN+rVV10": [0.05, 1.34, 0.1, 2.3, 3.9], "optB88-vdW": [0.17, 1.33, 0.2, 2.4, 4.0], "RPBE": [0.14, 1.34, 0.2, 2.4, 3.9], "bonds_at_the_saddle": "C–H 1.37 Å, H–O 1.24 Å", "log10_prefactor": 14.1}], "acac*": [{"step": "acac* → CH3C(O)CC(CH3)O* + H*", "rev-vdW-DF2": [-0.39, 0.5, 9.4, 10.2, 10.7], "r²SCAN+rVV10": [-0.48, 0.52, 9.2, 10.0, 10.5], "optB88-vdW": [-0.36, 0.51, 9.2, 10.0, 10.6], "RPBE": [-0.46, 0.32, 11.2, 11.7, 12.0], "bonds_at_the_saddle": "C–H 1.48 Å", "log10_prefactor": 14.5}, {"step": "acac* → CH3C(CH)O* + CH3CO*", "values": "as above"}, {"step": "acac* + O* → CH3C(O)CC(CH3)O* + OH*", "rev-vdW-DF2": [-0.13, 0.83, 5.7, 7.0, 8.0], "r²SCAN+rVV10": [-0.19, 0.88, 5.2, 6.6, 7.7], "optB88-vdW": [-0.11, 0.83, 5.6, 7.0, 8.0], "RPBE": [-0.26, 0.64, 7.7, 8.8, 9.5], "bonds_at_the_saddle": "C–H 1.28 Å, H–O 1.40 Å", "log10_prefactor": 14.4}]}, "the_precursor_alone": {"about": "One dose and purge of the precursor on the clean face at 400 °C, in rev-vdW-DF2's simulation.", "gases_given_off_less_taken_up_per_nm2": {"H2(g)": 7.9, "CO(g)": 3.4, "Ir(C2H4)2(acac)(g)": -1.8, "C2H4(g)": 1.7, "C2H2(g)": 1.2, "Hacac(g)": 0.11, "CH2CO(g)": 0.0063}, "left_on_each_nm2": {"C*": 3.2, "CH*": 1.2, "C2*": 0.9, "CHC*": 0.27}, "one_of_its_routes": "Ir(C2H4)2(acac)(g) → Ir(s) + 2 C2H4(g) + 2 CO(g) + 5/2 H2(g) + 2 CH* + C*", "steps": [{"step": "Ir(C2H4)2(acac)(g) → Ir(C2H4)2(acac)*", "values": "as above"}, {"step": "Ir(C2H4)2(acac)* → Ir(CH3C(O)CC(CH3)O)(C2H4)2* + H*", "values": "as above"}, {"step": "Ir(CH3C(O)CC(CH3)O)(C2H4)2* → Ir(C2H4)2* + CH3C(O)CC(CH3)O*", "note": "Its lowest proposed path had no saddle. Any further barrier is the height of a pose on that path over the lowest one.", "rev-vdW-DF2": [-0.29, 0.11, 11.4, 11.6, 11.8], "r²SCAN+rVV10": [-0.39, 0.14, 11.2, 11.4, 11.6], "optB88-vdW": [-0.26, 0.06, 11.9, 12.0, 12.1], "RPBE": [-0.54, 0.1, 11.6, 11.7, 11.9], "log10_prefactor": 12.6}, {"step": "CH3C(O)CC(CH3)O* → CH3C(C)O* + CH3CO*", "rev-vdW-DF2": [-0.19, 0.73, 5.0, 6.3, 7.1], "r²SCAN+rVV10": [-0.17, 0.74, 4.9, 6.2, 7.1], "optB88-vdW": [-0.17, 0.83, 4.0, 5.4, 6.4], "RPBE": [-0.48, 0.88, 3.5, 5.0, 6.0], "bonds_at_the_saddle": "C–C 1.90 Å", "log10_prefactor": 12.7}, {"step": "Ir(C2H4)2* → Ir(C2H4)* + C2H4*", "values": "as above"}, {"step": "CH3C(C)O* → CH3CO* + C*", "rev-vdW-DF2": [-0.16, 0.63, 5.1, 6.3, 7.0], "r²SCAN+rVV10": [-0.36, 0.52, 6.3, 7.2, 7.8], "optB88-vdW": [-0.11, 0.71, 4.3, 5.6, 6.5], "RPBE": [0.12, 0.95, 1.7, 3.4, 4.6], "bonds_at_the_saddle": "C–C 1.96 Å", "log10_prefactor": 11.8}, {"step": "Ir(C2H4)* → Ir* + C2H4*", "values": "as above"}, {"step": "CH3CO* → CH2CO* + H*", "times": "2", "rev-vdW-DF2": [0.23, 0.95, 3.2, 4.7, 5.8], "r²SCAN+rVV10": [0.11, 0.88, 3.9, 5.4, 6.4], "optB88-vdW": [0.33, 1.08, 1.8, 3.5, 4.8], "RPBE": [0.49, 1.19, 0.6, 2.6, 4.0], "bonds_at_the_saddle": "C–H 1.48 Å", "log10_prefactor": 13.1}, {"step": "CH2CO* → CHCO* + H*", "times": "2", "rev-vdW-DF2": [-0.23, 0.38, 10.8, 11.3, 11.7], "r²SCAN+rVV10": [-0.17, 0.45, 10.1, 10.7, 11.2], "optB88-vdW": [-0.22, 0.42, 10.3, 10.9, 11.4], "RPBE": [-0.35, 0.26, 12.1, 12.4, 12.6], "bonds_at_the_saddle": "C–H 1.43 Å", "log10_prefactor": 14.7}, {"step": "CHCO* → CO* + CH*", "times": "2", "rev-vdW-DF2": [-1.31, 0.41, 9.4, 10.1, 10.6], "r²SCAN+rVV10": [-1.49, 0.37, 9.9, 10.5, 10.9], "optB88-vdW": [-1.3, 0.44, 9.2, 9.9, 10.4], "RPBE": [-1.37, 0.39, 9.6, 10.3, 10.8], "bonds_at_the_saddle": "C–C 1.66 Å", "log10_prefactor": 13.7}, {"step": "C2H4* → C2H4(g)", "times": "2", "values": "as above"}, {"step": "CO* → CO(g)", "times": "2", "rev-vdW-DF2": [2.18, 2.18, -6.5, -2.7, 0.0], "r²SCAN+rVV10": [2.43, 2.43, -9.2, -4.8, -1.8], "optB88-vdW": [2.13, 2.13, -6.0, -2.3, 0.4], "RPBE": [1.8, 1.8, -2.5, 0.7, 2.9], "log10_prefactor": 16.5}, {"step": "2 H* → H2*", "times": "5/2", "rev-vdW-DF2": [0.96, 1.01, 4.0, 6.0, 7.3], "r²SCAN+rVV10": [1.18, 1.19, 2.2, 4.4, 6.0], "optB88-vdW": [0.88, 0.95, 4.7, 6.5, 7.8], "RPBE": [0.77, 0.93, 4.9, 6.7, 7.9], "bonds_at_the_saddle": "H–H 0.76 Å", "log10_prefactor": 14.9}, {"step": "H2* → H2(g)", "times": "5/2", "rev-vdW-DF2": [0.05, 0.05, 11.1, 11.0, 11.0], "r²SCAN+rVV10": [0.06, 0.06, 11.0, 10.9, 10.9], "optB88-vdW": [0.06, 0.06, 11.0, 10.9, 10.9], "RPBE": [-0.02, 0.0, 11.8, 11.6, 11.5], "log10_prefactor": 11.4}, {"step": "Ir* → Ir(s)", "values": "as above"}]}, "by_thermodynamics": {"about": "Each reactant's most favourable overall reaction by itself or with the film, whatever its rate, among the calculated solids and this network's gases, by rev-vdW-DF2's free energy at 300 °C.", "Ir(C2H4)2(acac)": {"reaction": "Ir(C2H4)2(acac)(g) → Ir(s) + 17/4 C(s) + CO2(g) + 15/4 CH4(g)", "electronic energy, and free energy at 200, 300 and 400 °C with each gas at 1 bar, in eV": {"rev-vdW-DF2": [-4.35, -6.82, -7.28, -7.73], "r²SCAN+rVV10": [-4.37, -6.84, -7.31, -7.76], "optB88-vdW": [-4.28, -6.75, -7.21, -7.66], "RPBE": [-4.21, -6.68, -7.14, -7.59]}, "agreement": "The functionals agree on the sign at 300 °C, where they differ by up to 0.17 eV, or 2% of its mean size."}, "O2": {"reaction": "Ir(s) + O2(g) → IrO2(s)", "electronic energy, and free energy at 200, 300 and 400 °C with each gas at 1 bar, in eV": {"rev-vdW-DF2": [-2.81, -1.81, -1.61, -1.41], "r²SCAN+rVV10": [-2.98, -1.98, -1.78, -1.58], "optB88-vdW": [-3.06, -2.06, -1.87, -1.67], "RPBE": [-1.8, -0.8, -0.61, -0.41]}, "agreement": "The functionals agree on the sign at 300 °C, where they differ by up to 1.26 eV, or 86% of its mean size."}}, "decomposition_in_the_gas": {"method": "Single points in Gaussian bases in our DFT code, on PBE0-D3(BJ) structures, for the single steps that a search with the learned potential OrbMol-v2 found likeliest. Saddles have transition-state theory's rates, and bonds that break without one a ceiling, from rejoining at every collision. The rates are for 10 Pa of the vapour in 100 Pa of N2, and are forward ones alone, so less is lost where the products rejoin. Surfaces, chains and routes of several steps aren't counted, and can be far faster. Against 5 measured rates of silanes' and aluminium alkyls' eliminations at high pressure, the rates were off by a mean factor of 18.1 in ωB97M-V, 19.8 in PBE0-D3(BJ) and 86.0 in r²SCAN-D4. As free-energy barriers, in ωB97M-V, 8 differences between them of over 0.2 eV (0.68 on average) were 29% off, and 100% had the right sign. So ωB97M-V missed our pass mark (tenfold, with differences under 50% off and 85% right in sign). No transition metal's rate was checked, nor the slowing at low pressure. These rates aren't in the simulation.", "Ir(C2H4)2(acac)": {"no_result": "It isn't given here."}, "O2": {"fastest_at_400_°C": "O2 → 2 O", "log10 of a ceiling on the calculated channels' forward rate per second at 200, 300 and 400 °C": {"ωB97M-V": [-48.3, -38.7, -32.0], "PBE0-D3(BJ)": [-49.1, -39.4, -32.5], "r²SCAN-D4": [-51.4, -41.2, -34.1], "ωB97M(2)": [-47.9, -38.4, -31.7], "CCSD(T)": [-45.8, -36.6, -30.2]}}}}, "simulated_growth": {"about": "Simulated every 25 °C. Growth is the metal's atoms a nm² in the last cycle, and counts from 0.15. It's unlimited, as in chemical vapour deposition, if it's over 30 or if a dose of the precursor by itself still deposits over a quarter as much after 200 to 1,900 s of it, on the shared steps, which lack any traps or routes that this cycle's add. That deposit may then still be changing, by tenfold or more. What one reactant deposits otherwise is named at about that share, and etching is a net loss of the metal. Such rates assume an endless supply of gas. Self-limited growth needn't be saturated, since the cycle may clear the residues that stop a reactant by itself. A window is where growth is self-limited, the metal's share of the deposit is within 9 at.% of the film's, the precursor doesn't go on depositing with its residues, and no foreign solid is named. One is named only if it's favoured at the end of every dose (in unlimited growth, of the precursor's), among the elements and the incomplete set of compounds, nearly all binary, that were calculated. The face also has to hold over one atom a nm² of each of its foreign elements, even if only in whole ligands, so a solid may be favoured within a window too. Of several, the one that gains most for each of its atoms is named, though another may be more stable. Wherever growth passed those tests as self-limited, up to five cycles were also run with the precursor's dose 100 times as long, and likewise with that of any co-reactant with Al or Zn. The precursor's part of a deposit is its metal, and that co-reactant's is all the rest. Unless that part was then under 4.5 atoms a nm², or under 7.5 times the usual growth, whole runs followed with the dose 10 and 100 times as long, and one that swings gives its mean. A rise from one length to the next is steep if each usual dose's length adds over 0.15 atoms a nm², and over a quarter of the usual growth. Growth doesn't count as self-limited where that part passes 45 atoms a nm² (80 for the precursor on a metal, with a co-reactant of Si or B, or with one of Al or Zn where the precursor alone deposits under 0.15) with or after a steep rise, even if it then levels off. Where the hundredfold dose gave under 45, but over 13.5 and over 22.5 times the usual growth, a dose 1,000 times as long was run too, which counts only if its own rise is steep. All those runs start from the clean face, which a longer dose can poison sooner, so a rise can be missed. The amounts are given up to 400 °C, and not for the further runs. All four functionals put every checked deposition from a halide, a carbonyl or RuO4 too far uphill, by about half of its enthalpy's mean size, so a lack of growth, or etching, may be false even where they agree.", "doubt": "The precursor's carbon has no sink in the model's main runs, so any that stays shuts the face, and limits the growth by assumption. A lack of deposition by the precursor alone, or a window's upper end, is therefore no sign that it's stable. In the other limit, if its carbon can also become graphite with no barrier, which may be too easy, the precursor alone first goes on depositing at 150 °C in rev-vdW-DF2. Only bare C atoms and chains become graphite, so any other fragments can jam the face, and delay that by over 100 K. IrO2 or IrO3 leaves as fast as its vapour pressure in the model allows at 325 to 650 °C in rev-vdW-DF2; 500 to 650 °C in r²SCAN+rVV10; 325 to 650 °C in optB88-vdW. That rate is an upper bound, and the pressure can be several powers of ten off, so any etching, onset or end of growth there is unsure. Up to 400 °C the film is etched as IrO3 in only some functionals (400 °C in rev-vdW-DF2; 50 to 400 °C in RPBE), so that may be their error. At 50 °C that gas's vapour pressure is about 1e-21 Pa in rev-vdW-DF2, 1e-30 Pa in r²SCAN+rVV10, 1e-22 Pa in optB88-vdW and 1e2 Pa in RPBE. Whether rev-vdW-DF2 has a window rests on which adsorbates are assumed to crowd each other.", "rev-vdW-DF2": {"outcomes": {"50 to 100 °C": "no growth of Ir, with solid C favoured", "125 °C": "no growth of Ir, with solid IrO2 favoured", "150 to 175 °C": "self-limited growth, with solid C favoured", "200 to 350 °C": "self-limited growth", "375 °C": "unlimited growth, with solid C favoured", "400 to 650 °C": "etching"}, "°C": [100, 150, 200, 250, 300, 350, 400], "Ir in a cycle": [0, 0.84, 2.0, 2.2, 2.4, 1.7, -4.6], "Ir from the precursor alone, with no sink for its carbon": [0.024, 0, 0, 0, 0.037, 0.18, 0.4], "Ir from the precursor alone, if its residues can form solids, and its carbon graphite, with no barrier": [0.028, 0.17, 2.0, 25, 220, 1400, 6400], "still_changing_in_the_last_cycle": "100 °C", "earlier_cycles_that_did_grow_where_the_last_doesn't,_if_ten_or_more": {"125 °C": 17}, "C left in broken ligands by its first dose": [9.4, 9.5, 10, 11, 9.8, 8.1, 6.7], "at_125_°C_where_the_cycles_give_no_growth": {"left_on_each_nm2": {"O*": 10, "CH3C(O)O*": 5.7, "Ir(C2H4)*": 0.15}, "most_limiting_step": "CH3C(O)O* → CH2C(O)O* + H*, in the dose and purge of O2. Its barrier on the bare face is 1.30 eV. Made ten times faster both ways, it raises the growth a few cycles later from 0.14 to 0.74, the most of 44 tried that pile up no residue. Over the last 20 of 200 more cycles the mean growth is 0.77 with that haste, and 0.14 without."}}, "r²SCAN+rVV10": {"outcomes": {"50 to 100 °C": "no growth of Ir, with solid C favoured", "125 to 225 °C": "self-limited growth, with solid C favoured", "250 to 400 °C": "self-limited growth", "425 to 575 °C": "unlimited growth, with solid C favoured", "600 to 650 °C": "etching"}, "°C": [100, 150, 200, 250, 300, 350, 400], "Ir in a cycle": [0.012, 1.0, 1.4, 1.7, 1.9, 2.1, 2.3], "Ir from the precursor alone, with no sink for its carbon": [0.016, 0, 0, 0, 0.021, 0.11, 0.4], "Ir from the precursor alone, if its residues can form solids, and its carbon graphite, with no barrier": [0.017, 0.031, 0.45, 4.9, 44, 300, 1600], "atoms a nm² in a cycle with longer doses of Ir(C2H4)2(acac)": {"375 °C": {"times as long": [1, 10, 100], "Ir": [2.1, 3.5, 17]}, "400 °C": {"times as long": [1, 10, 100], "Ir": [2.3, 4.9, 31]}}, "still_changing_in_the_last_cycle": "100 °C", "C left in broken ligands by its first dose": [11, 11, 11, 9.8, 10, 9.6, 8.7], "at_100_°C_where_the_cycles_give_no_growth": {"left_on_each_nm2": {"O*": 10, "CH3C(O)O*": 5.7, "CH*": 0.34, "Ir(C2H4)*": 0.21}, "most_limiting_step": "CH* + OH* → CHOH*, in the dose and purge of O2. Its barrier on the bare face is 1.02 eV. Made ten times faster both ways, it raises the growth a few cycles later from 0.011 to 0.016, the most of 3 tried that pile up no residue. Over the last 20 of 200 more cycles the mean growth is 0.024 with that haste, and 0.0033 without."}}, "optB88-vdW": {"outcomes": {"50 to 125 °C": "no growth of Ir, with solid C favoured", "150 °C": "no growth of Ir, with solid IrO2 favoured", "175 °C": "self-limited growth, with solid IrO2 favoured", "200 to 225 °C": "self-limited growth, with solid C favoured", "250 to 350 °C": "self-limited growth", "375 to 400 °C": "unlimited growth, with solid C favoured", "425 to 650 °C": "etching"}, "°C": [100, 150, 200, 250, 300, 350, 400], "Ir in a cycle": [0, 0.045, 1.4, 2.9, 3.7, 3.6, 2.6], "Ir from the precursor alone, with no sink for its carbon": [0.018, 0, 0, 0.006, 0.094, 0.7, 2.2], "Ir from the precursor alone, if its residues can form solids, and its carbon graphite, with no barrier": [0.018, 0.24, 2.7, 32, 280, 1700, 7500], "atoms a nm² in a cycle with longer doses of Ir(C2H4)2(acac)": {"350 °C": {"times as long": [1, 10, 100], "Ir": [3.6, 6.5, 35]}}, "still_changing_in_the_last_cycle": "100 °C", "C left in broken ligands by its first dose": [9.1, 9.1, 13, 14, 14, 10, 5.5], "at_150_°C_where_the_cycles_give_no_growth": {"left_on_each_nm2": {"O*": 9.8, "CH3C(O)O*": 6.3, "IrO3*": 0.34}, "most_limiting_step": "CH3C(O)O* → CH2C(O)O* + H*, in the dose and purge of O2. Its barrier on the bare face is 1.42 eV. Made ten times faster both ways, it raises the growth a few cycles later from 0.045 to 0.38, the most of 40 tried that pile up no residue. Over the last 20 of 200 more cycles the mean growth is 0.38 with that haste, and 0.045 without."}}, "RPBE": {"outcomes": {"50 to 650 °C": "etching"}, "°C": [100, 150, 200, 250, 300, 350, 400], "Ir in a cycle": [-40, -280, -1300, -4600, -12000, -26000, -49000], "Ir from the precursor alone, with no sink for its carbon": [0, 0, 0, 0, 0, 0, 0], "Ir from the precursor alone, if its residues can form solids, and its carbon graphite, with no barrier": [0, 0, 0, 0, 0, 0, 0], "C left in broken ligands by its first dose": [0, 0, 0, 0, 0, 0, 0]}, "rev-vdW-DF2, if every adsorbate crowds every other": {"50 to 250 °C": "no growth of Ir, with solid C favoured", "275 to 300 °C": "no growth of Ir, with solid IrO2 favoured", "325 to 350 °C": "self-limited growth, with solid C favoured", "375 °C": "unlimited growth, with solid C favoured", "400 to 650 °C": "etching"}}, "one_simulated_cycle": {"about": "Cycle 3 of rev-vdW-DF2's simulation at 275 °C, on each nm². Only the largest amounts are given.", "doses": [{"dose": "Ir(C2H4)2(acac)", "gases_given_off_less_taken_up": {"CO2(g)": 4.7, "H2(g)": 4.2, "H2O(g)": 3.4, "C2H4(g)": 2.5, "Ir(C2H4)2(acac)(g)": -2.4, "CO(g)": 1.4, "Hacac(g)": 0.17}, "left_after_its_purge": {"CH*": 6.8, "CH3C(C)O*": 0.51, "CH2C*": 0.22, "C*": 0.17, "CHC*": 0.1}}, {"dose": "O2", "gases_given_off_less_taken_up": {"O2(g)": -16, "CO2(g)": 9.3, "H2O(g)": 4.5, "H2(g)": 0.041}, "left_after_its_purge": {"O*": 10}}]}, "simulated_window_up_to_400_°C": {"rev-vdW-DF2": "200 to 350 °C", "r²SCAN+rVV10": "250 to 400 °C", "optB88-vdW": "250 to 350 °C", "RPBE": "none", "agreement": "The functionals disagree on whether there is one.", "rev-vdW-DF2, if every adsorbate crowds every other": "none", "rev-vdW-DF2, if the steps whose tops weren't found have no barrier": "200 to 350 °C", "what the precursor's own deposition leaves of each window if its carbon can also become graphite with no barrier": {"rev-vdW-DF2": "none", "r²SCAN+rVV10": "none", "optB88-vdW": "none"}, "caveat": "Within rev-vdW-DF2's window, a long dose of the precursor by itself favours solid C. It might go on decomposing on that solid, which the model can't show, so a real window may end far lower.", "solids_within_a_cycle": "At 275 °C rev-vdW-DF2 favours solid C after Ir(C2H4)2(acac), by 0.99 eV an atom; and IrO2 after O2, by 0.44 eV an atom. The model keeps such atoms on top, for another dose to remove, so a real film may be less pure, or that solid.", "self-limited growth, without the window's other conditions": {"rev-vdW-DF2": "150 to 350 °C", "r²SCAN+rVV10": "125 to 400 °C", "optB88-vdW": "175 to 350 °C", "RPBE": "none"}}}